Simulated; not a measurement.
{"formula": "Co2Mn3O8", "space_group": "Pmn2_1", "property": "magnetic ordering temperature, exchange couplings and magnons", "method": {"name": "r²SCAN linear response, with a classical Monte Carlo", "program": "The DFT code and UppASD 6.0.2"}, "notes": ["The spins are turned slightly, with all the electrons free to relax, and the energy is mapped on E = −Σ J e·e over pairs of unit vectors, so a positive J favours parallel spins.", "In a ferrimagnet the Curie–Weiss temperature describes only the susceptibility far above the transition, and says little about the transition itself.", "The response leaves out the U with which the crystal was relaxed.", "The Curie–Weiss temperature is much rougher than an ordering temperature, and can have the wrong sign where couplings compete.", "A coupling's neighbours are the number of such pairs that an atom of its first site has, on average.", "With the same couplings, quantum spins S would have mean-field and Curie–Weiss temperatures (S + 1)/S times as large as these classical ones.", "An element's sites are numbered as they come in the structure.", "The remaining notes are on the crystal's structure and ground state.", "In our tests on oxides, the gap in r²SCAN with a U missed measured ones by 0.5 eV on average, and was about as often too wide as too narrow.", "r²SCAN+U can choose the wrong magnetic order, or give one to a crystal that really has none."], "values": {"curie_temperature_K": 221, "mean_field_temperature_K": 334, "curie_weiss_temperature_K": -299, "model_keeps_the_order": true, "magnon_bandwidth_meV": 76, "spin_wave_stiffness_meV_Å2": 344, "exchange_stiffness_pJ_per_m": 3.1, "mean_spins_with_what_they_induce_μB": {"Co1": 2.91, "Co2": 2.89, "Mn1": 2.93, "Mn2": 2.93}, "chief_couplings": [{"pair": "Mn2–Mn2", "distance_Å": 2.76, "neighbours": 1, "spins": "parallel", "J_meV": 5.8}, {"pair": "Mn2–Mn2", "distance_Å": 2.98, "neighbours": 1, "spins": "parallel", "J_meV": 6.1}, {"pair": "Mn1–Mn2", "distance_Å": 2.83, "neighbours": 2, "spins": "parallel", "J_meV": -0.26}, {"pair": "Mn1–Mn2", "distance_Å": 2.92, "neighbours": 2, "spins": "parallel", "J_meV": 6.3}, {"pair": "Co2–Mn2", "distance_Å": 3.18, "neighbours": 2, "spins": "opposed", "J_meV": -3.5}, {"pair": "Co2–Mn2", "distance_Å": 3.42, "neighbours": 2, "spins": "opposed", "J_meV": -18.0}, {"pair": "Co2–Mn2", "distance_Å": 3.46, "neighbours": 2, "spins": "opposed", "J_meV": -10.6}, {"pair": "Co2–Mn1", "distance_Å": 3.18, "neighbours": 1, "spins": "opposed", "J_meV": -2.6}, {"pair": "Co2–Mn1", "distance_Å": 3.49, "neighbours": 2, "spins": "opposed", "J_meV": -10.2}, {"pair": "Co1–Mn2", "distance_Å": 3.29, "neighbours": 2, "spins": "opposed", "J_meV": -18.9}, {"pair": "Co1–Mn2", "distance_Å": 3.32, "neighbours": 2, "spins": "opposed", "J_meV": -14.4}, {"pair": "Co1–Mn1", "distance_Å": 3.34, "neighbours": 2, "spins": "opposed", "J_meV": -11.0}, {"pair": "Co1–Mn1", "distance_Å": 3.42, "neighbours": 1, "spins": "opposed", "J_meV": -10.6}]}, "structure": {"cell": {"a": 5.745, "b": 4.915, "c": 9.324}, "sites": [["Co", "2a", 0, 0.1712, 0], ["Co", "2a", 0, 0.173, 0.3958], ["Mn", "2a", 0, 0.8235, 0.6826], ["Mn", "4b", 0.2405, 0.6667, 0.1846], ["O", "2a", 0, 0.1582, 0.7901], ["O", "2a", 0, 0.493, 0.5771], ["O", "2a", 0, 0.5411, 0.0706], ["O", "2a", 0, 0.8099, 0.2929], ["O", "4b", 0.2216, 0.016, 0.5657], ["O", "4b", 0.237, 0.655, 0.7881]], "relaxed_in": "r²SCAN+U (U = 2.3 eV on Co and 1.7 eV on Mn)", "starting_structure": "a measured one from the Crystallography Open Database"}, "ground_state": {"method": "r²SCAN+U", "program": "dft", "energy_above_hull_meV_per_atom": 0, "magnetic_order": "ferrimagnetic"}, "notes_on_the_results": {"notes": ["In this calculation it is an insulator.", "All of one atom's couplings add up to: Co1 +105, Co2 +74.7, Mn1 +65.1, Mn2 +88.9 meV. In such a sum each counts as positive where it favours this order. The model fades them out between 7 and 14 Å, and each sum is of the faded ones, though the chief couplings are given whole. In the model, parallel spins lie 81 meV per spin above this order, with the structure held.", "In the model this order is stable against every small turn, so no spiral, canting or other order lies lower.", "The magnons are from linear spin-wave theory without anisotropy. Their stiffness is the geometric mean of three principal values that run from 260 to 480 meV Å².", "The response is on a k-mesh of 108 points, with a smearing of 0.05 eV.", "For Cr, Mn, Fe and Ni, r²SCAN's couplings are usually too strong (judging by Alaei et al., arXiv:2504.15764). Classical spins order too low, which partly hides that in the temperature."]}, "run_times": {"this_property": ["r²SCAN single point (26 atoms, 72 k-points, spin-polarised, light settings): 27 s on 16 vCPUs (AMD EPYC).", "r²SCAN single point with exchange couplings (26 atoms, 108 k-points, spin-polarised): 16 min on 16 vCPUs (Intel Xeon).", "UppASD, classical Heisenberg Monte Carlo temperature scan with the model's ground state and spin waves (10 spins and 2,176 couplings per cell, supercells of some thousands of spins): 3.2 min on 2 vCPUs (AMD EPYC).", "Together these used 4.6 vCPU-hours."]}}